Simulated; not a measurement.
{"formula": "Na2Pt3In", "space_group": "R-3m", "property": "Bader charges", "method": {"name": "r²SCAN, with Bader's analysis of the density", "program": "our DFT code", "known_error": "In our tests on over 100 crystals, our DFT code's and VASP's mean charges of an element differed by 0.01 e in the median, and by about 0.3 e at most, in perchlorates, where our DFT code's match a calculation with all the electrons."}, "notes": ["A Bader charge is not an oxidation state: in a salt it's usually smaller, and in an alloy it also counts how the atoms share the space.", "Our own script averages the atoms' charges, and gives any maximum of the density on a bond between two like atoms of a non-metal or metalloid to those atoms.", "Electrons between the atoms, as in an electride, count as an atom's unless the density has a maximum there.", "The values leave out spin–orbit coupling."], "caution": "The crystal's structure or ground state is in some doubt; see the notes after the results.", "structure": {"cell": {"a": 5.469, "c": 13.171}, "sites": [["Na", "6c", 0, 0, 0.3821], ["Pt", "9d", 0.5, 0, 0.5], ["In", "3a", 0, 0, 0]], "relaxed_in": "r²SCAN", "starting_structure": "a calculated one from the Alexandria database"}, "values": {"mean_charges_e": {"Na": 0.82, "Pt": -0.75, "In": 0.62}, "mean_basin_volumes_Å3": {"Na": 8.8, "Pt": 25.5, "In": 19.5}}, "ground_state": {"method": "r²SCAN", "program": "our DFT code", "energy_above_hull_meV_per_atom": 7, "magnetic_order": "none"}, "notes_on_the_results": {"notes": ["The remaining notes are on the crystal's structure and ground state.", "The crystal lies 7 meV per atom above another structure of this formula, one built by analogy with a form of Na₂LiPt₃, in space group P6_3/mmc."]}, "run_times": {"this_property": ["Our DFT code, r²SCAN single point with Bader charges (6 atoms, 9×9×9 k-mesh): 27 s on 4 vCPUs (Intel Xeon)."]}}